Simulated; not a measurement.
{"formula": "NiRh3Ir", "space_group": "P-1", "property": "magnetocrystalline anisotropy and orbital moments", "method": {"name": "r²SCAN with spin–orbit coupling, in the projected form, by second variation, summed by tetrahedra, without the spins' canting", "program": "dft", "known_error": "On 20 ferromagnetic metals in our tests, given their measured structures and orders, it had the measured easy direction for 16 and the anisotropy constant within a factor of two for 10, but another order can reverse its sign. r²SCAN has no unique form for spins that can tilt. On 60 random magnets with small cells, in the DFT code but with smearing, older PAW data and coarser k-meshes, the spin–orbit part in its multicollinear form, which we trust less, differed from the projected form's by a median of 21%, and had the other sign for 6."}, "notes": ["The anisotropy field is 2K/M, the magnetic hardness is √(K/μ₀M²), and the bound on the energy product is for a coercivity as large as that field.", "With so heavy an element, second variation can be a third off a self-consistent result.", "The anisotropy is for 0 K, and includes the dipolar energy. We haven't tested the orbital moments against measurements.", "An element's sites are numbered as they come in the structure.", "The remaining notes are on the crystal's structure and ground state.", "r²SCAN can give a metal moments that are too large, or that the real one lacks, and can choose the wrong order."], "caution": "The crystal's structure or ground state is in some doubt; see the notes after the results.", "values": {"anisotropy_constant_MJ_per_m3": 0.75, "anisotropy_energy_meV_per_magnetic_atom": 0.31, "easy_axis": "[0.37 1 −0.14]", "hard_axis": "[1 −0.25 −0.01]", "direction_is_clear_of_the_k_point_error": true, "anisotropy_field_T": 6.8, "magnetic_hardness_parameter": 3.51, "bound_on_the_energy_product_kJ_per_m3": 15, "spin_magnetisation_T": 0.28, "orbital_moments_μB": {"spins along [0.37 1 −0.14]": {"Ni": 0.05, "Rh1": 0.023, "Rh2": 0.014, "Rh3": 0.025, "Ir": -0.009}, "spins along [0.53 0.80 1]": {"Ni": 0.056, "Rh1": 0.021, "Rh2": 0.016, "Rh3": 0.03, "Ir": -0.011}}}, "structure": {"cell": {"a": 4.609, "b": 4.628, "c": 6.995, "alpha": 109.01, "beta": 102.63, "gamma": 99.76}, "sites": [["Ni", "2i", 0.1469, 0.295, 0.0483], ["Rh", "2i", 0.2486, 0.5014, 0.7565], ["Rh", "2i", 0.3473, 0.6963, 0.4477], ["Rh", "2i", 0.4433, 0.8973, 0.1464], ["Ir", "2i", 0.0482, 0.0957, 0.3453]], "relaxed_in": "r²SCAN", "starting_structure": "a calculated one from the Alexandria database"}, "ground_state": {"method": "r²SCAN", "program": "dft", "energy_above_hull_meV_per_atom": 33, "magnetic_order": "ferromagnetic", "kind_of_order_is_decided_in_this_method": false}, "notes_on_the_results": {"notes": ["Spin–orbit coupling is added to the collinear state by second variation. In r²SCAN the spin moments within atomic spheres are Ni 0.81, Rh1 0.26, Rh2 0.19, Rh3 0.30, Ir 0.08 μB. The magnetic atoms are taken to be those of Ni.", "The easiest direction is [0.37 1 −0.14]. Spins along [0.53 0.80 1] cost 0.310 meV per magnetic atom more, and along [1 −0.25 −0.01], the hardest, 0.544. The barrier between the first two is K = 0.75 MJ/m³, to within about 0.08 from the k-points and how they are summed.", "In meV per magnetic atom, the energy along [0.53 0.80 1] less that along [0.37 1 −0.14] is made of +0.303 from spin–orbit coupling in second variation with smearing, +0.004 from removing the smearing and +0.003 from the dipolar fields between the atoms (without a sample's shape). Half the change in each element's spin–orbit energy is Ni −0.110, Rh +0.286, Ir +0.137. That splits what two elements cause together equally between them, and would add up to the first part if second order were exact.", "Orbital moments are means over a site's atoms, projected on orthogonalised (Löwdin) atomic orbitals, in second variation, and positive where parallel to the atom's spin.", "The dipolar part is summed over the spin density of the run without spin–orbit coupling. It leaves out each atom's field on itself, taking an atom to be all the points that lie nearest to it.", "In its projected form, r²SCAN sees the spin density only along the direction that is being tested, so a tilt of the spins away from that direction has no exchange field. Symmetry lets the spins cant when they lie along some of these directions. The projected form leaves out the energy of that canting, which can exceed the whole anisotropy, and reverse its sign.", "The finest k-mesh has 8,640 points. The directions' energies are summed on it by tetrahedra, which have no smearing but converge more slowly with the k-mesh. The density, the spin and orbital moments and the elements' shares have a Gaussian smearing of 0.1 eV. The PAW data and the cutoff, of 627 eV, are the defaults of the DFT code.", "The remaining notes are on the crystal's structure and ground state.", "The magnetic order is undecided, since the lowest states are too close to rank with confidence."]}, "run_times": {"this_property": ["r²SCAN single point (10 atoms, 320 k-points, spin-polarised): 70 s on 8 vCPUs (Intel Xeon).", "NumPy and SciPy, dipolar sum over the spin density: 4 s on 8 vCPUs (Intel Xeon).", "r²SCAN single point with force-theorem magnetic anisotropy, continued from the converged state, 2 runs (10 atoms, 320 k-points, spin-polarised): 16 min (2,560-point k-mesh for the non-self-consistent bands) and 43 min (8,640-point k-mesh for the non-self-consistent bands) on 8 vCPUs (Intel Xeon).", "Together these used 8.0 vCPU-hours."]}}